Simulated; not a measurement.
{"formula": "NaBaSc(BO3)2", "space_group": "R-3", "property": "refractive index and optical absorption", "method": {"name": "r²SCAN by independent particles, moved to HSE06's gap, without excitons, local fields, phonons or spin–orbit coupling", "program": "dft", "known_error": "In our tests on 54 crystals with direct gaps over 1.2 eV, it missed the refractive index measured below the gap by 3% on average, while Abbe numbers were about a quarter too high, and absorption near the edge was often only half the measured."}, "notes": ["The remaining notes are on the crystal's structure and ground state.", "The gap in r²SCAN is typically 20 to 30% too narrow, by our tests."], "values": {"refractive_index_at_long_wavelengths": 1.73, "electronic_permittivity": 3.0, "refractive_index_at_589_nm": 1.75, "refractive_index_at_589_nm_by_polarisation": {"across c": 1.77, "along c": 1.71}, "birefringence_at_long_wavelengths": 0.061, "birefringence_at_589_nm": 0.065, "abbe_number": 52, "onset_of_direct_absorption_at_1_per_μm_eV": 6.46, "onset_above_band_gap_eV": 0.63, "onset_of_direct_absorption_at_10_per_μm_eV": 6.71, "direct_absorption_at_589_nm_per_μm": 0, "efficiency_of_an_ideal_solar_cell_0.5_μm_thick_by_direct_absorption_percent": 0.0}, "structure": {"cell": {"a": 5.242, "c": 34.639}, "sites": [["Na", "6c", 0, 0, 0.1235], ["Ba", "6c", 0, 0, 0.3969], ["Sc", "3a", 0, 0, 0], ["Sc", "3b", 0, 0, 0.5], ["B", "6c", 0, 0, 0.204], ["B", "6c", 0, 0, 0.2972], ["O", "18f", 0.0311, 0.5152, 0.37], ["O", "18f", 0.0336, 0.4703, 0.8702]], "relaxed_in": "r²SCAN", "starting_structure": "a calculated one from the Materials Project"}, "ground_state": {"method": "r²SCAN", "program": "dft", "energy_above_hull_meV_per_atom": 0, "magnetic_order": "none"}, "notes_on_the_results": {"notes": ["Every transition is moved up by 1.20 eV, which makes the least direct gap 5.83 eV, as in HSE06. That is also its band gap.", "The transition across r²SCAN's least direct gap, at Γ, is forbidden or nearly so: its Kane energy 2|p|²/m is under 0.01 eV. The first transition at that point whose mean Kane energy is 1 eV or more lies 1.05 eV higher.", "Direct absorption that is under 1 per μm, but can still matter in a thick piece, begins at the least direct gap of 5.83 eV.", "Some polarisation reaches 1 per μm at 6.38 eV, and at 6.58 eV all of them do, a spread of 0.20 eV. By axis, it is first reached at 6.38 eV across c and 6.58 eV along c.", "Up to 13 eV, the mean ε₂, smoothed by 0.1 eV, has peaks of 2.8 at 8.0 eV, 2.7 at 8.6 eV and 3.7 at 10.0 eV.", "The onsets share the error of HSE06's gap. In our tests on crystals other than halides to which it gave 4 to 6 eV, HSE06 missed 14 measured band gaps by 0.4 eV on average, nearly always too narrow, and 28 edges of absorption by as much, either way."]}, "run_times": {"this_property": ["HSE06 single point with band energies (22 atoms, 25 k-points, bands at 3 k-points): 18 s on 16 vCPUs (Intel Xeon).", "r²SCAN single point with independent-particle optics (22 atoms, 81 k-points, 154 bands, k·p interpolation between the k-points): 67 s on 4 vCPUs (Intel Xeon).", "r²SCAN single point with independent-particle optics (22 atoms, 81 k-points, 1 k-point for the optics, 60 empty bands): 30 s on 4 vCPUs (Intel Xeon).", "Together these used 11 vCPU-minutes."]}}